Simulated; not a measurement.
{"material": "amorphous Si₀.₈Ti₀.₂O₂ on Ge", "family": "amorphous insulators on silicon, germanium and other cubic channels", "design": {"channel": "Ge", "host": "Si", "guest": "Ti", "share": 0.2, "nitrogen": 0}, "what": "one periodic stack of amorphous Si₀.₈Ti₀.₂O₂ and Ge(001), with two interfaces", "formula": "Ti9Ge88O106Si36", "method": "A stack is periodic, with two abrupt interfaces on Ge(001), and has no native oxide, interlayer, hydrogen or fixed charge. The insulator has just enough extra anions to take the electrons of the faces' cut bonds. The insulator was melted and quenched between the faces by the learned potential PET-MAD, with every mass set to 25 u, under restraints that keep the channel whole, its back bonds free of anions, the anions apart and the film unpolarised. Then r²SCAN relaxed it for up to about eight steps at one k-point, with the channel's inner planes held, and lined up the two sides by the potentials at their atoms. The insulator's edges are medians over 6 cells of the glass alone, which PET-MAD quenched and r²SCAN relaxed. They are from PBE0 with 1/ε∞ of exact exchange, in one snapshot of PET-MAD's zero-point and 300 K vibrations. The channel's edges are HSE06's at r²SCAN's lattice, with the valence edge raised as spin–orbit coupling raises r²SCAN's. The code is our DFT code, but for the channel's lattice and spin–orbit shift and the glass's ε∞, which are VASP's.", "check_against_measurements": {"summary": "This method failed its check, against internal photoemission from one group on 12 channels and photoemission from seven groups on silicon. Between channels, a change in the insulator's conduction edge over the channel's valence edge was 0.68 eV off (root mean square), where 0.5 was allowed and predicting no change gives 0.70. A change of insulator was 0.69 eV off for electrons, against 0.64, and 0.87 for holes, against 0.92. Without silica, both were about twice as far off as predicting no change. Against internal photoemission, the conduction edges of insulators other than silica lay 0.5 eV too low on silicon, on average, and 0.5 eV too high on germanium. Barriers for holes were 0.7 eV too high on average, and Al₂O₃'s and HfO₂'s on silicon 0.9 to 2.3 eV too high. Nine of the alloy channels weren't compared, SiGe among them. The channel's gap, which the barrier for electrons subtracts, is unchecked, as are the density, the permittivity and the bonds.", "properties": {}}, "caveats": ["The potential feels no long-range field, and it sets where the ions near the interface end up, and so the interface's dipole. Melting eight pairs again in r²SCAN moved their mean barriers by up to 0.7 eV, and the standard errors leave that out.", "A stack has a gap if r²SCAN gives it over 0.3 eV at its one k-point. The others are averaged in, and the mean is unsound if they are the majority.", "By our own rule, a cell is partly crystallised if its cations' strongest Bragg peak is over half a perfect crystal's. Glassy ones have 0.15 to 0.4 of it, and some lie between.", "The hybrid's gaps of these glasses can miss those of real films by about 2 eV either way. Silica's is 9.9 eV against a measured 8.9 (Afanas'ev and Stesmans, 2000)."], "this_stack": {"electron_barrier_ev": 2.757, "hole_barrier_ev": 4.384, "r2scan_gap_at_one_k_point_ev": 0.686}, "mean_of_all_stacks": {"electron_barrier_ev": 2.735, "hole_barrier_ev": 4.405, "percent_with_a_gap": 80.0}, "partly_crystallised": false, "strongest_bragg_peak_of_the_cations": 0.172, "mean_atom_of_the_channel_faces": {"bonds_to_insulator_anions": 2.0, "bonds_to_insulator_cations": 0.0, "bonds_along_the_face": 0.0, "share_with_under_four_bonds": 0.125}, "largest_force_left_ev_angstrom": 0.074, "quench_ps": 13.8, "structure_from_learned_potential": {"lattice_angstrom": [[11.361, 0.0, 0.0], [0.0, 11.361, 0.0], [0.0, 0.0, 33.373]], "sites_fractional": [["Ge", 0.0417, 0.0558, 0.4305], ["Ge", 0.2515, 0.2575, 0.4172], ["Ge", 0.0426, 0.5265, 0.4218], ["Ge", 0.2539, 0.7277, 0.4256], ["Ge", 0.5432, 0.0399, 0.4152], ["Ge", 0.7459, 0.2396, 0.4286], ["Ge", 0.4547, 0.4637, 0.432], ["Ge", 0.7469, 0.7674, 0.4305], ["Ge", 0.1359, 0.3893, 0.376], ["Ge", 0.3841, 0.1343, 0.379], ["Ge", 0.1347, 0.8852, 0.3903], ["Ge", 0.3847, 0.6182, 0.3821], ["Ge", 0.6222, 0.3787, 0.3892], ["Ge", 0.8905, 0.1397, 0.3845], ["Ge", 0.6514, 0.8907, 0.3787], ["Ge", 0.8721, 0.6276, 0.389], ["Ge", 0.0058, 0.2598, 0.3394], ["Ge", 0.2543, 0.0004, 0.3419], ["Ge", 0.0009, 0.757, 0.3454], ["Ge", 0.2615, 0.5088, 0.3366], ["Ge", 0.5079, 0.2604, 0.3398], ["Ge", 0.7702, 0.0155, 0.3385], ["Ge", 0.51, 0.7565, 0.3421], ["Ge", 0.7499, 0.5017, 0.3442], ["Ge", 0.125, 0.125, 0.2979], ["Ge", 0.375, 0.375, 0.2979], ["Ge", 0.125, 0.625, 0.2979], ["Ge", 0.375, 0.875, 0.2979], ["Ge", 0.625, 0.125, 0.2979], ["Ge", 0.875, 0.375, 0.2979], ["Ge", 0.625, 0.625, 0.2979], ["Ge", 0.875, 0.875, 0.2979], ["Ge", 0.0, 0.0, 0.2553], ["Ge", 0.25, 0.25, 0.2553], ["Ge", 0.0, 0.5, 0.2553], ["Ge", 0.25, 0.75, 0.2553], ["Ge", 0.5, 0.0, 0.2553], ["Ge", 0.75, 0.25, 0.2553], ["Ge", 0.5, 0.5, 0.2553], ["Ge", 0.75, 0.75, 0.2553], ["Ge", 0.125, 0.375, 0.2128], ["Ge", 0.375, 0.125, 0.2128], ["Ge", 0.125, 0.875, 0.2128], ["Ge", 0.375, 0.625, 0.2128], ["Ge", 0.625, 0.375, 0.2128], ["Ge", 0.875, 0.125, 0.2128], ["Ge", 0.625, 0.875, 0.2128], ["Ge", 0.875, 0.625, 0.2128], ["Ge", 0.0, 0.25, 0.1702], ["Ge", 0.25, 0.0, 0.1702], ["Ge", 0.0, 0.75, 0.1702], ["Ge", 0.25, 0.5, 0.1702], ["Ge", 0.5, 0.25, 0.1702], ["Ge", 0.75, 0.0, 0.1702], ["Ge", 0.5, 0.75, 0.1702], ["Ge", 0.75, 0.5, 0.1702], ["Ge", 0.125, 0.125, 0.1277], ["Ge", 0.375, 0.375, 0.1277], ["Ge", 0.125, 0.625, 0.1277], ["Ge", 0.375, 0.875, 0.1277], ["Ge", 0.625, 0.125, 0.1277], ["Ge", 0.875, 0.375, 0.1277], ["Ge", 0.625, 0.625, 0.1277], ["Ge", 0.875, 0.875, 0.1277], ["Ge", 0.9978, 0.9997, 0.0837], ["Ge", 0.258, 0.2443, 0.083], ["Ge", 0.0009, 0.4955, 0.0856], ["Ge", 0.2396, 0.7633, 0.0859], ["Ge", 0.5063, 0.9951, 0.0838], ["Ge", 0.7377, 0.2636, 0.0879], ["Ge", 0.5002, 0.5016, 0.0835], ["Ge", 0.7564, 0.7448, 0.0836], ["Ge", 0.1279, 0.3714, 0.0436], ["Ge", 0.3797, 0.1105, 0.0382], ["Ge", 0.1147, 0.8745, 0.0367], ["Ge", 0.3739, 0.6448, 0.048], ["Ge", 0.6008, 0.3529, 0.0399], ["Ge", 0.8608, 0.1337, 0.0499], ["Ge", 0.6382, 0.873, 0.0404], ["Ge", 0.8671, 0.6035, 0.0421], ["Ge", 0.9722, 0.2644, 0.0059], ["Ge", 0.2696, 0.9637, 0.9878], ["Ge", 0.008, 0.7032, 0.9979], ["Ge", 0.2368, 0.5284, 0.0103], ["Ge", 0.5237, 0.1552, 0.9806], ["Ge", 0.7283, 0.0407, 0.0025], ["Ge", 0.4872, 0.7708, 0.0004], ["Ge", 0.7537, 0.4578, 0.9984], ["O", 0.0279, 0.1692, 0.9623], ["O", 0.1259, 0.6068, 0.9834], ["O", 0.9083, 0.1544, 0.6951], ["Si", 0.332, 0.5125, 0.7257], ["Si", 0.3494, 0.7149, 0.781], ["O", 0.3464, 0.3542, 0.4456], ["Si", 0.7756, 0.2174, 0.795], ["Si", 0.1077, 0.4587, 0.6932], ["O", 0.5432, 0.9947, 0.7223], ["Si", 0.0728, 0.8986, 0.6315], ["O", 0.0136, 0.7717, 0.6173], ["Ti", 0.5143, 0.5135, 0.5331], ["O", 0.8118, 0.5705, 0.7617], ["O", 0.9066, 0.8316, 0.548], ["Si", 0.4883, 0.5, 0.7963], ["Ti", 0.7647, 0.2348, 0.5899], ["O", 0.8639, 0.8031, 0.4638], ["O", 0.136, 0.2104, 0.7962], ["Si", 0.3909, 0.7221, 0.5884], ["O", 0.8837, 0.495, 0.5106], ["O", 0.4225, 0.3891, 0.5476], ["O", 0.4163, 0.9124, 0.9956], ["O", 0.6507, 0.1462, 0.7988], ["Si", 0.7806, 0.1398, 0.8736], ["O", 0.2516, 0.083, 0.7338], ["O", 0.9243, 0.7162, 0.9527], ["O", 0.7529, 0.0143, 0.8512], ["O", 0.2554, 0.0806, 0.9503], ["Si", 0.0781, 0.2331, 0.5568], ["Si", 0.9652, 0.6887, 0.9069], ["Ti", 0.5768, 0.5841, 0.9231], ["O", 0.4927, 0.297, 0.9605], ["O", 0.0423, 0.0145, 0.735], ["O", 0.6994, 0.5168, 0.9551], ["Si", 0.1885, 0.8867, 0.8286], ["Si", 0.3851, 0.2842, 0.8338], ["O", 0.5716, 0.3405, 0.6537], ["O", 0.3148, 0.9939, 0.5403], ["O", 0.8926, 0.76, 0.8722], ["O", 0.9685, 0.5497, 0.8945], ["O", 0.7548, 0.4285, 0.6936], ["O", 0.0492, 0.8621, 0.8243], ["Ti", 0.9585, 0.883, 0.5001], ["O", 0.0148, 0.4095, 0.4553], ["Si", 0.6008, 0.0771, 0.688], ["Si", 0.9491, 0.7607, 0.8267], ["O", 0.1536, 0.9379, 0.5939], ["O", 0.2662, 0.3241, 0.9354], ["O", 0.1556, 0.5566, 0.6616], ["O", 0.4621, 0.9461, 0.4464], ["O", 0.9578, 0.0267, 0.4748], ["O", 0.0495, 0.3525, 0.6684], ["O", 0.641, 0.783, 0.7342], ["O", 0.3775, 0.5279, 0.6798], ["O", 0.1448, 0.627, 0.445], ["O", 0.3196, 0.6898, 0.6281], ["O", 0.6408, 0.1307, 0.4447], ["O", 0.6631, 0.1979, 0.7059], ["Si", 0.7543, 0.4817, 0.7944], ["Ti", 0.0015, 0.2083, 0.6541], ["O", 0.6311, 0.6338, 0.8814], ["Si", 0.8073, 0.509, 0.5516], ["Ti", 0.1772, 0.1986, 0.9282], ["Si", 0.5508, 0.8802, 0.7517], ["O", 0.872, 0.3602, 0.9821], ["O", 0.0068, 0.6281, 0.8218], ["O", 0.4733, 0.618, 0.5715], ["Si", 0.5253, 0.13, 0.891], ["O", 0.9993, 0.2233, 0.5974], ["Si", 0.6332, 0.023, 0.8239], ["O", 0.6711, 0.5276, 0.5394], ["O", 0.2912, 0.6382, 0.7448], ["O", 0.381, 0.2592, 0.6104], ["O", 0.4796, 0.3843, 0.8239], ["O", 0.2172, 0.4255, 0.7229], ["Si", 0.2875, 0.5595, 0.6437], ["Ti", 0.8522, 0.5492, 0.711], ["O", 0.5263, 0.0304, 0.856], ["O", 0.5024, 0.8618, 0.5153], ["O", 0.4521, 0.4726, 0.9117], ["O", 0.8564, 0.788, 0.7916], ["O", 0.8818, 0.1249, 0.9061], ["O", 0.1234, 0.2043, 0.8771], ["Si", 0.1495, 0.032, 0.7031], ["O", 0.2615, 0.3515, 0.8413], ["Si", 0.926, 0.3713, 0.4907], ["Si", 0.6952, 0.3109, 0.6769], ["O", 0.7942, 0.0763, 0.582], ["O", 0.9969, 0.2915, 0.5223], ["Si", 0.9629, 0.5128, 0.8471], ["O", 0.4217, 0.6208, 0.8081], ["Si", 0.2442, 0.1224, 0.7814], ["O", 0.8132, 0.2974, 0.4727], ["O", 0.4249, 0.8201, 0.7601], ["O", 0.3641, 0.7493, 0.4634], ["Si", 0.5115, 0.2355, 0.6268], ["Si", 0.1332, 0.2905, 0.8372], ["Si", 0.9469, 0.0564, 0.9412], ["O", 0.425, 0.2219, 0.8758], ["O", 0.1496, 0.9127, 0.6737], ["O", 0.6966, 0.0054, 0.6615], ["O", 0.1154, 0.888, 0.514], ["O", 0.787, 0.8167, 0.6118], ["O", 0.1999, 0.3067, 0.5624], ["O", 0.8528, 0.9962, 0.9707], ["O", 0.8498, 0.7044, 0.6986], ["O", 0.4575, 0.852, 0.5916], ["O", 0.7886, 0.2587, 0.6426], ["Si", 0.3223, 0.355, 0.5805], ["Si", 0.8958, 0.7522, 0.589], ["O", 0.4985, 0.0763, 0.9348], ["O", 0.2305, 0.0016, 0.8055], ["Ti", 0.8009, 0.9716, 0.6229], ["O", 0.0034, 0.5149, 0.7189], ["O", 0.6067, 0.751, 0.4561], ["O", 0.9585, 0.9869, 0.6369], ["O", 0.2284, 0.8495, 0.9538], ["O", 0.5208, 0.7126, 0.9547], ["O", 0.825, 0.9496, 0.7285], ["Si", 0.1489, 0.8681, 0.9144], ["O", 0.112, 0.1033, 0.5411], ["O", 0.2938, 0.4712, 0.6064], ["O", 0.3636, 0.1895, 0.7973], ["O", 0.0437, 0.9642, 0.9256], ["O", 0.8274, 0.2315, 0.8404], ["Si", 0.3942, 0.3908, 0.9448], ["O", 0.1333, 0.1349, 0.6696], ["O", 0.6088, 0.9174, 0.7941], ["O", 0.437, 0.4593, 0.7525], ["O", 0.2199, 0.9125, 0.8755], ["O", 0.4909, 0.5227, 0.479], ["O", 0.311, 0.7653, 0.5499], ["O", 0.2549, 0.7739, 0.8103], ["O", 0.8704, 0.14, 0.771], ["O", 0.865, 0.6158, 0.5782], ["O", 0.5025, 0.1208, 0.6557], ["Si", 0.4868, 0.8226, 0.469], ["Si", 0.3987, 0.882, 0.5474], ["Ti", 0.7989, 0.7961, 0.7405], ["O", 0.153, 0.1612, 0.4445], ["O", 0.3558, 0.4731, 0.9825], ["O", 0.757, 0.3476, 0.7772], ["O", 0.0985, 0.7399, 0.9036], ["O", 0.6052, 0.2233, 0.5896], ["O", 0.658, 0.1873, 0.893], ["Si", 0.9088, 0.0646, 0.7324], ["O", 0.6243, 0.5318, 0.7963], ["Si", 0.1728, 0.9774, 0.5476], ["O", 0.8099, 0.3799, 0.5719], ["O", 0.8271, 0.488, 0.8354], ["O", 0.0378, 0.395, 0.8374]]}, "structure_after_r2scan": {"lattice_angstrom": [[11.361, 0.0, 0.0], [0.0, 11.361, 0.0], [0.0, 0.0, 33.373]], "sites_fractional": [["Ge", 0.0317, 0.0535, 0.4293], ["Ge", 0.243, 0.2545, 0.4168], ["Ge", 0.0305, 0.5258, 0.4215], ["Ge", 0.2414, 0.7264, 0.4242], ["Ge", 0.5337, 0.0361, 0.415], ["Ge", 0.736, 0.2359, 0.4258], ["Ge", 0.4436, 0.463, 0.4319], ["Ge", 0.734, 0.7633, 0.4279], ["Ge", 0.127, 0.388, 0.3767], ["Ge", 0.3762, 0.1314, 0.3788], ["Ge", 0.1266, 0.8847, 0.3903], ["Ge", 0.3745, 0.6167, 0.3823], ["Ge", 0.6135, 0.3783, 0.3894], ["Ge", 0.8838, 0.1381, 0.3835], ["Ge", 0.6414, 0.8896, 0.3778], ["Ge", 0.8619, 0.6246, 0.388], ["Ge", 0.0019, 0.2566, 0.3385], ["Ge", 0.2495, 0.997, 0.3412], ["Ge", 0.9962, 0.7541, 0.345], ["Ge", 0.2563, 0.5038, 0.3364], ["Ge", 0.5035, 0.257, 0.3397], ["Ge", 0.7658, 0.0116, 0.338], ["Ge", 0.5048, 0.7517, 0.3417], ["Ge", 0.7449, 0.4971, 0.343], ["Ge", 0.125, 0.125, 0.2979], ["Ge", 0.375, 0.375, 0.2979], ["Ge", 0.125, 0.625, 0.2979], ["Ge", 0.375, 0.875, 0.2979], ["Ge", 0.625, 0.125, 0.2979], ["Ge", 0.875, 0.375, 0.2979], ["Ge", 0.625, 0.625, 0.2979], ["Ge", 0.875, 0.875, 0.2979], ["Ge", 0.0, 0.0, 0.2553], ["Ge", 0.25, 0.25, 0.2553], ["Ge", 0.0, 0.5, 0.2553], ["Ge", 0.25, 0.75, 0.2553], ["Ge", 0.5, 0.0, 0.2553], ["Ge", 0.75, 0.25, 0.2553], ["Ge", 0.5, 0.5, 0.2553], ["Ge", 0.75, 0.75, 0.2553], ["Ge", 0.125, 0.375, 0.2128], ["Ge", 0.375, 0.125, 0.2128], ["Ge", 0.125, 0.875, 0.2128], ["Ge", 0.375, 0.625, 0.2128], ["Ge", 0.625, 0.375, 0.2128], ["Ge", 0.875, 0.125, 0.2128], ["Ge", 0.625, 0.875, 0.2128], ["Ge", 0.875, 0.625, 0.2128], ["Ge", 0.0, 0.25, 0.1702], ["Ge", 0.25, 0.0, 0.1702], ["Ge", 0.0, 0.75, 0.1702], ["Ge", 0.25, 0.5, 0.1702], ["Ge", 0.5, 0.25, 0.1702], ["Ge", 0.75, 0.0, 0.1702], ["Ge", 0.5, 0.75, 0.1702], ["Ge", 0.75, 0.5, 0.1702], ["Ge", 0.125, 0.125, 0.1277], ["Ge", 0.375, 0.375, 0.1277], ["Ge", 0.125, 0.625, 0.1277], ["Ge", 0.375, 0.875, 0.1277], ["Ge", 0.625, 0.125, 0.1277], ["Ge", 0.875, 0.375, 0.1277], ["Ge", 0.625, 0.625, 0.1277], ["Ge", 0.875, 0.875, 0.1277], ["Ge", 0.9962, 0.9987, 0.0832], ["Ge", 0.2547, 0.2466, 0.0824], ["Ge", 0.999, 0.4935, 0.0853], ["Ge", 0.2394, 0.76, 0.0855], ["Ge", 0.5084, 0.9982, 0.0841], ["Ge", 0.7407, 0.2595, 0.0891], ["Ge", 0.496, 0.5033, 0.0853], ["Ge", 0.7541, 0.7445, 0.0836], ["Ge", 0.1179, 0.3643, 0.0415], ["Ge", 0.4361, 0.1699, 0.0447], ["Ge", 0.1031, 0.8613, 0.0363], ["Ge", 0.3684, 0.6369, 0.0468], ["Ge", 0.5901, 0.3454, 0.0457], ["Ge", 0.8538, 0.1266, 0.0487], ["Ge", 0.6316, 0.8697, 0.0403], ["Ge", 0.856, 0.5939, 0.042], ["Ge", 0.9571, 0.258, 0.0042], ["Ge", 0.2467, 0.935, 0.9855], ["Ge", 0.999, 0.6855, 0.9964], ["Ge", 0.2318, 0.5173, 0.0095], ["Ge", 0.5055, 0.1301, 0.9752], ["Ge", 0.7189, 0.0328, 0.0017], ["Ge", 0.4751, 0.7715, 0.0017], ["Ge", 0.7362, 0.4473, 0.9994], ["O", 0.0091, 0.1613, 0.959], ["O", 0.123, 0.5981, 0.9816], ["O", 0.8837, 0.1348, 0.6919], ["Si", 0.3183, 0.4904, 0.7221], ["Si", 0.3293, 0.6852, 0.7798], ["O", 0.3396, 0.3496, 0.4448], ["Si", 0.7501, 0.1862, 0.7939], ["Si", 0.0909, 0.435, 0.6943], ["O", 0.5177, 0.9669, 0.7199], ["Si", 0.0483, 0.8853, 0.628], ["O", 0.9899, 0.7579, 0.6148], ["Ti", 0.4869, 0.507, 0.5346], ["O", 0.7949, 0.5353, 0.764], ["O", 0.8883, 0.8207, 0.5453], ["Si", 0.4716, 0.4732, 0.7934], ["Ti", 0.7319, 0.2223, 0.5883], ["O", 0.8537, 0.7949, 0.4607], ["O", 0.115, 0.1795, 0.7966], ["Si", 0.3605, 0.7129, 0.5888], ["O", 0.8562, 0.4852, 0.5101], ["O", 0.3958, 0.3817, 0.5488], ["O", 0.3924, 0.9103, 0.0015], ["O", 0.6267, 0.1129, 0.7979], ["Si", 0.7634, 0.1009, 0.8713], ["O", 0.2288, 0.0681, 0.7296], ["O", 0.9144, 0.6943, 0.9511], ["O", 0.7347, 0.9774, 0.848], ["O", 0.2404, 0.0764, 0.9611], ["Si", 0.0569, 0.2208, 0.5554], ["Si", 0.9524, 0.6674, 0.905], ["Ti", 0.5558, 0.5816, 0.9248], ["O", 0.4815, 0.2737, 0.9554], ["O", 0.0207, 0.9985, 0.7316], ["O", 0.6738, 0.5131, 0.9587], ["Si", 0.166, 0.8596, 0.8238], ["Si", 0.3676, 0.2527, 0.83], ["O", 0.5505, 0.3245, 0.6576], ["O", 0.2947, 0.982, 0.5384], ["O", 0.8766, 0.7342, 0.87], ["O", 0.9578, 0.5276, 0.8935], ["O", 0.7429, 0.3975, 0.6962], ["O", 0.0282, 0.8306, 0.8191], ["Ti", 0.9413, 0.8769, 0.4974], ["O", 0.0035, 0.4128, 0.4568], ["Si", 0.5736, 0.0549, 0.6866], ["Si", 0.927, 0.7308, 0.8238], ["O", 0.1304, 0.9248, 0.5907], ["O", 0.2557, 0.3076, 0.9325], ["O", 0.1295, 0.5442, 0.6654], ["O", 0.4584, 0.9485, 0.4496], ["O", 0.943, 0.0207, 0.4721], ["O", 0.0278, 0.3376, 0.6666], ["O", 0.6221, 0.7564, 0.7288], ["O", 0.3558, 0.5175, 0.676], ["O", 0.1319, 0.6275, 0.4441], ["O", 0.2814, 0.6831, 0.6272], ["O", 0.6337, 0.1268, 0.4428], ["O", 0.6416, 0.1709, 0.7059], ["Si", 0.733, 0.4507, 0.7968], ["Ti", 0.978, 0.1937, 0.6515], ["O", 0.6168, 0.6277, 0.8838], ["Si", 0.7816, 0.4961, 0.5514], ["Ti", 0.1653, 0.1819, 0.9297], ["Si", 0.5307, 0.8499, 0.748], ["O", 0.8547, 0.3531, 0.9812], ["O", 0.9832, 0.5974, 0.8195], ["O", 0.4453, 0.607, 0.5748], ["Si", 0.506, 0.0938, 0.8875], ["O", 0.977, 0.2086, 0.5955], ["Si", 0.6137, 0.9867, 0.8215], ["O", 0.644, 0.5161, 0.5413], ["O", 0.2692, 0.6096, 0.7437], ["O", 0.3546, 0.2617, 0.6149], ["O", 0.4599, 0.3519, 0.8179], ["O", 0.209, 0.3961, 0.7191], ["Si", 0.2556, 0.5513, 0.6431], ["Ti", 0.8411, 0.516, 0.7143], ["O", 0.5066, 0.9913, 0.8537], ["O", 0.4857, 0.8476, 0.5164], ["O", 0.4392, 0.462, 0.9118], ["O", 0.8321, 0.759, 0.7893], ["O", 0.8679, 0.0873, 0.9026], ["O", 0.1112, 0.1784, 0.8782], ["Si", 0.1267, 0.0163, 0.6993], ["O", 0.2458, 0.3212, 0.8391], ["Si", 0.9104, 0.367, 0.4897], ["Si", 0.6755, 0.286, 0.6781], ["O", 0.7648, 0.0661, 0.579], ["O", 0.9804, 0.2871, 0.5215], ["Si", 0.9455, 0.4841, 0.847], ["O", 0.3998, 0.5894, 0.8067], ["Si", 0.2214, 0.0953, 0.778], ["O", 0.8033, 0.2904, 0.4701], ["O", 0.4071, 0.7877, 0.7582], ["O", 0.3516, 0.7509, 0.4616], ["Si", 0.484, 0.2265, 0.6295], ["Si", 0.1169, 0.2611, 0.8372], ["Si", 0.9367, 0.0396, 0.9406], ["O", 0.4127, 0.1908, 0.8713], ["O", 0.125, 0.8974, 0.6701], ["O", 0.6672, 0.9866, 0.6584], ["O", 0.0985, 0.8779, 0.5105], ["O", 0.7634, 0.8068, 0.6084], ["O", 0.1804, 0.2889, 0.5626], ["O", 0.8457, 0.9829, 0.9717], ["O", 0.8386, 0.6708, 0.7004], ["O", 0.4271, 0.8425, 0.592], ["O", 0.7618, 0.239, 0.641], ["Si", 0.2957, 0.3482, 0.5818], ["Si", 0.8727, 0.7413, 0.586], ["O", 0.47, 0.0462, 0.9317], ["O", 0.2078, 0.9667, 0.7967], ["Ti", 0.7749, 0.9613, 0.62], ["O", 0.9913, 0.478, 0.725], ["O", 0.5954, 0.7481, 0.4552], ["O", 0.9338, 0.9738, 0.633], ["O", 0.2328, 0.8361, 0.9454], ["O", 0.4995, 0.7159, 0.9547], ["O", 0.807, 0.9245, 0.7238], ["Si", 0.1364, 0.8516, 0.9105], ["O", 0.089, 0.0914, 0.5387], ["O", 0.2531, 0.4654, 0.6049], ["O", 0.3425, 0.157, 0.7943], ["O", 0.0398, 0.949, 0.928], ["O", 0.8062, 0.196, 0.8387], ["Si", 0.3844, 0.3738, 0.9434], ["O", 0.11, 0.1193, 0.666], ["O", 0.5935, 0.8843, 0.7901], ["O", 0.43, 0.443, 0.7474], ["O", 0.1932, 0.9004, 0.8697], ["O", 0.4707, 0.5204, 0.4803], ["O", 0.2887, 0.7525, 0.5481], ["O", 0.2381, 0.7447, 0.8102], ["O", 0.8441, 0.1144, 0.7678], ["O", 0.8401, 0.6044, 0.5771], ["O", 0.4735, 0.1072, 0.6564], ["Si", 0.4761, 0.8193, 0.4689], ["Si", 0.377, 0.8691, 0.5464], ["Ti", 0.7796, 0.7722, 0.7376], ["O", 0.1436, 0.1576, 0.4437], ["O", 0.3477, 0.4471, 0.9833], ["O", 0.7262, 0.3182, 0.7788], ["O", 0.0836, 0.7238, 0.9011], ["O", 0.573, 0.2145, 0.591], ["O", 0.6408, 0.1442, 0.8921], ["Si", 0.8855, 0.0431, 0.7286], ["O", 0.606, 0.5084, 0.7995], ["Si", 0.1523, 0.9663, 0.5448], ["O", 0.7856, 0.367, 0.5718], ["O", 0.809, 0.4539, 0.8374], ["O", 0.0217, 0.3661, 0.8382]]}, "definitions": "The barrier for holes is the channel's valence edge less the insulator's, and that for electrons is the insulator's conduction edge less the channel's. By our own rule, the glass's valence edge passes over one filled level for every 20 anions, which in oxides usually puts it 0.2 to 0.7 eV under the highest, and with nitrogen can put it further. Its conduction edge passes over up to as many empty levels that are spread over fewer than ten atoms.", "run_times": ["r²SCAN and HSE06 on the channel's crystal in our DFT code (8 atoms): 44 s on 16 vCPUs (Intel Xeon).", "melt, quench and vibrations of the glass with PET-MAD, 6 runs (120 atoms): 1,881 to 2,859 s each on 4 vCPUs (AMD EPYC).", "r²SCAN relaxation of the glass in our DFT code, 6 runs (120 atoms): 203 to 392 s each on 16 vCPUs (AMD EPYC).", "levels of the glass in our DFT code, once with HSE06 and twice with dielectric-dependent PBE0, 6 runs (120 atoms): 291 to 526 s each on 16 vCPUs (AMD EPYC, Intel Xeon).", "melt and quench of the insulator on the channel with PET-MAD, 10 runs (239 atoms): 652 to 1,787 s each on 16 vCPUs (AMD EPYC, Intel Xeon).", "r²SCAN relaxation of the stack in our DFT code, 10 runs (239 atoms): 245 to 941 s each on 16 vCPUs (AMD EPYC, Intel Xeon)."]}